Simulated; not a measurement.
{"formula": "Tl2LaPuS4", "space_group": "P2/m", "property": "relaxed structure and formation energy", "method": {"name": "r²SCAN+rVV10", "program": "dft", "known_error": "On compounds of Pa to Cm in our tests, with or without rVV10, it missed over 50 measured formation enthalpies by 0.07 to 0.08 eV per atom and 147 volumes by 2.2% on average."}, "notes": ["A learned potential took the relaxation's first steps, and DFT finished it. No distortion of lower symmetry was looked for, except any that an order of spins or orbitals brings, so the crystal may be unstable against one.", "The values with spin–orbit coupling rest on a further run, with no atom moved and the spins started along c. All the others leave it out. With Pa to Cm we haven't tested the coupling's effect on the formation energy against measurement, and it can differ much between functionals and between programs.", "The hull is built from a list of measured and predicted phases of these elements, in the same method. Most of those were relaxed by a learned potential and then loosely by DFT, which in a few left the potential's cell as it was.", "In our tests the cohesive energies of Th to Cm missed by up to 1 eV per atom.", "Without spin–orbit coupling, which lowers free atoms of Tl, Pb, Bi and Po, the cohesive energy is too high.", "The density takes Pu's mass number as 244.", "A label such as Tl1 counts that element's sites, in the structure's order.", "Our list of phases has no other structure of this formula, so none was compared.", "A partly filled 5f shell has several states in r²SCAN, and a calculation can end in one that is up to 0.1 eV per atom above the lowest, with another gap and another ranking of the magnetic orders.", "The moments on plutonium are the spins alone, without the orbital moment, which opposes the spin and is usually as large or larger. The real moments on plutonium, and their order, may be quite different, or they may vanish. With five 5f electrons plutonium's real moment is about 1 μB at most, and with six it is zero, so a larger spin here doesn't mean a larger real moment.", "Plutonium has no stable isotope, so this crystal is radioactive.", "With spin–orbit coupling a gap in r²SCAN+rVV10 is usually too narrow, so it needn't be nearer the real one than the gap without.", "r²SCAN+rVV10 can choose the wrong magnetic order, or give one to a crystal that really has none."], "structure": {"cell": {"a": 7.222, "b": 4.198, "c": 7.753, "beta": 108.28}, "sites": [["Tl", "1a", 0, 0, 0], ["Tl", "1e", 0.5, 0.5, 0], ["La", "1f", 0, 0.5, 0.5], ["Pu", "1g", 0.5, 0, 0.5], ["S", "2m", 0.2433, 0, 0.7069], ["S", "2n", 0.2732, 0.5, 0.2967]], "relaxed_in": "r²SCAN+rVV10", "before_relaxation": {"source": "a calculated one from the Alexandria database", "space_group": "P2/m", "cell": {"a": 7.278, "b": 4.19, "c": 7.821, "beta": 108.07}, "sites": [["Tl", "1a", 0, 0, 0], ["Tl", "1e", 0.5, 0.5, 0], ["La", "1f", 0, 0.5, 0.5], ["Pu", "1g", 0.5, 0, 0.5], ["S", "2m", 0.2429, 0, 0.7034], ["S", "2n", 0.2783, 0.5, 0.3031]]}}, "values": {"formation_energy_eV_per_atom": -1.623, "energy_above_hull_meV_per_atom": 9, "cohesive_energy_eV_per_atom": 4.74, "band_gap_eV": 0.9, "gap_is_direct": false, "least_direct_gap_eV": 0.98, "density_g_per_cm3": 6.84, "volume_Å3_per_atom": 27.9, "magnetic_order": "antiferromagnetic", "kind_of_order_is_decided_in_this_method": true, "net_moment_μB_per_formula_unit": 0.0, "formation_energy_with_spin_orbit_eV_per_atom": -1.576, "band_gap_with_spin_orbit_eV": 0.73, "dimensions_of_bonding": 3, "is_polar": false, "nearest_neighbours_Å": {"Pu–S": 2.81, "La–S": 2.88, "Tl–S": 3.21}, "neighbours": {"Tl1": "6 S at 3.28 Å [TlS₆ octahedron, angles 80 to 100°]", "Tl2": "6 S (2 at 3.21 and 4 at 3.22 Å) [TlS₆ octahedron, angles 79 to 101°]", "La": "6 S (4 at 2.88 and 2 at 2.89 Å) [LaS₆ octahedron, angles 84 to 96°]", "Pu": "6 S (2 at 2.81 and 4 at 2.82 Å) [PuS₆ octahedron, angles 84 to 96°]", "S1": "1 Pu at 2.81 Å, 2 La at 2.88 Å and 3 Tl (2 at 3.22 and 1 at 3.28 Å)", "S2": "2 Pu at 2.82 Å, 1 La at 2.89 Å and 3 Tl (1 at 3.21 and 2 at 3.28 Å)"}, "lowest_mixture_of_other_formulas": [{"formula": "TlLa5S8", "space_group": "I-4", "share_of_atoms": 0.35, "formation_energy_eV_per_atom": -2.313, "structure_is_from": "the Materials Project"}, {"formula": "Tl3PuS3", "space_group": "P2_1/m", "share_of_atoms": 0.35, "formation_energy_eV_per_atom": -1.05, "structure_is_from": "Alexandria"}, {"formula": "TlPuS2", "space_group": "R-3m", "share_of_atoms": 0.3, "formation_energy_eV_per_atom": -1.515, "structure_is_from": "Alexandria"}], "energy_above_that_mixture_meV_per_atom": 9}, "notes_on_the_results": {"notes": ["Through its 6 S, Tl1 shares edges with 6 Tl, 4 La and 2 Pu, and corners with 6 Pu. Through its 6 S, Tl2 shares edges with 6 Tl, 2 La and 4 Pu, and corners with 6 La. Through its 6 S, La shares edges with 6 Tl, 2 La and 4 Pu, and corners with 6 Tl. Through its 6 S, Pu shares edges with 6 Tl, 4 La and 2 Pu, and corners with 6 Tl.", "The formation energy is relative to hcp Tl, double hcp La, distorted δ-Pu (not its usual form, antiferromagnetic in r²SCAN+rVV10, unlike the real metal) and orthorhombic S₈.", "Its gap is called direct or indirect in the zone of the magnetic cell, which is twice as large as the crystal's primitive cell and folds its bands. r²SCAN puts the filled 5f levels of plutonium too high and the empty ones too low, so the real gap may be much wider than r²SCAN's.", "Spin–orbit coupling changes the gap by at most a third, and on average narrows the direct gaps by under a third of the least one, so the bands are taken not to be inverted by it."]}, "run_times": {"relaxation_and_ground_state": ["The learned potential PET-OMat, first guess at the structure, which DFT may not use (8 atoms): 11 s on 4 vCPUs (AMD EPYC).", "r²SCAN+rVV10 single point, 5 runs (8 atoms, spin-polarised): from 56 s (100 k-points, light settings) to 89 s (48 k-points) on 4 vCPUs (Intel Xeon), summing to 5.8 min.", "r²SCAN+rVV10 single point, 8 runs (spin-polarised): from 17 s (16 atoms, 48 k-points, light settings) to 64 s (8 atoms, 256 k-points) on 16 vCPUs, summing to 3.9 min.", "r²SCAN+rVV10 relaxation, 4 runs (spin-polarised): from 54 s (8 atoms, 210 k-points, 2 steps) to 2.5 min (8 atoms, 96 k-points, 7 steps) on 16 vCPUs, summing to 6.0 min.", "r²SCAN+rVV10 single point with band energies, 4 runs (16 atoms, spin-polarised): from 65 s (30 k-points, bands at 11 k-points) to 2.0 min (105 k-points, bands at 9 k-points) on 16 vCPUs (Intel Xeon), summing to 6.8 min.", "r²SCAN+rVV10+SOC single point with band energies, 2 runs (16 atoms, 30 k-points): 4.8 min (bands at 11 k-points) and 15 min (with a search for the band edges over many further k-points) on 16 vCPUs (Intel Xeon).", "Together these used 10 vCPU-hours."]}}